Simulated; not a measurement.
{"formula": "Pd4InSb", "space_group": "Pnma", "property": "orbital make-up of the electronic states", "method": {"name": "r²SCAN, with Löwdin's projections of the states", "program": "our DFT code", "known_error": "In our tests on 61 crystals, our DFT code and VASP agreed within 0.05 eV on a centre and 1 point on a share nine times in ten, but another choice of orbitals often changes a share by 10 to 60% of itself, and typically moves a centre by 0.1 eV, or by 0.3 for an early metal's d and 0.7 for a metal's p."}, "notes": ["Our DFT code projects the states on free atoms' orbitals, made orthogonal by Löwdin's method, and our own script averages over energy, so counts and shares are approximate.", "A shell's centre is the mean energy of the middle 80% of its filled states, over all its element's atoms, and its marks are the means around their 10% and 90% points. Its count includes its share of the bonds, so a formally empty shell has one too.", "Energies are from the Fermi level, and states are counted down to −12 eV, or −17 for In 5s, In 5p, Sb 5s and Sb 5p. A shell may have gaps between its marks, so its centre is a mean and needn't be a level. Weight in a distant band can pull a mark far out, and the centre too.", "Densities of states are of both spins, and are converged to about 5%, except beside narrow peaks and in dips. Those at the Fermi level are averaged over about 0.1 eV, so beside a steep edge they take in its tail.", "The rest of the states lies in shells that aren't named, such as most elements' outer s, or in no orbital, as between the atoms. Most metals' empty p shells aren't projected on, so their neighbours' counts and shares take in part of that weight.", "These states are calculated without spin–orbit coupling, which would split In 5p and Sb 5p."], "structure": {"cell": {"a": 7.307, "b": 3.31, "c": 17.064}, "sites": [["Pd", "4c", 0.0401, 0.25, 0.0668], ["Pd", "4c", 0.0508, 0.25, 0.7964], ["Pd", "4c", 0.1196, 0.25, 0.5595], ["Pd", "4c", 0.1177, 0.25, 0.3337], ["In", "4c", 0.2605, 0.25, 0.1902], ["Sb", "4c", 0.251, 0.25, 0.9402]], "relaxed_in": "r²SCAN", "starting_structure": "a calculated one from the Alexandria database"}, "values": {"filled_shells": {"Pd 4d": {"electrons_per_atom": 9.4, "centre_eV": -2.92, "lower_mark_eV": -4.8, "upper_mark_eV": -1.5}, "In 5s": {"electrons_per_atom": 1.1, "centre_eV": -6.08, "lower_mark_eV": -7.9, "upper_mark_eV": -1.4}, "In 5p": {"electrons_per_atom": 2.0, "centre_eV": -3.3, "lower_mark_eV": -6.2, "upper_mark_eV": -0.6}, "Sb 5s": {"electrons_per_atom": 1.6, "centre_eV": -10.26, "lower_mark_eV": -11.9, "upper_mark_eV": -2.6}, "Sb 5p": {"electrons_per_atom": 3.2, "centre_eV": -4.56, "lower_mark_eV": -6.5, "upper_mark_eV": -0.9}}, "states_at_the_fermi_level_per_eV_per_atom": 0.25, "mean_states_per_eV_per_atom_in_ranges_from_the_fermi_level": {"−1.5 to 0 eV": 0.54, "−0.3 to 0 eV": 0.28, "0 to 0.3 eV": 0.22, "0 to 1.5 eV": 0.3}, "shares_at_the_fermi_level_percent": {"Pd 4d": 41, "Sb 5p": 21, "In 5p": 18, "In 5s": 5, "Sb 5s": 4, "the rest": 10}, "states_at_the_fermi_level_per_eV_per_atom_of_its_element": {"Pd 4d": 0.15, "In 5s": 0.071, "In 5p": 0.27, "Sb 5s": 0.065, "Sb 5p": 0.31}}, "ground_state": {"method": "r²SCAN", "program": "our DFT code", "energy_above_hull_meV_per_atom": 31, "magnetic_order": "none"}, "notes_on_the_results": {"notes": ["Within 1.5 eV of the Fermi level the density of states, per eV and atom and averaged over about 0.1 eV, is highest (1.45) at the lower end of that range. Within 1.5 eV of the Fermi level it is lowest (0.22) at +0.15 eV."]}, "run_times": {"this_property": ["Our DFT code, r²SCAN single point with density of states (24 atoms, 165 k-points, 720-point k-mesh for the density of states): 3.0 min on 16 vCPUs (Intel Xeon)."]}}